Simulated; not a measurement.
{"step": "SiClF* → SiCl* + F*", "face": "δ-Ni₂Si(100)", "about": "Part of a network of reactions for the thermal atomic layer deposition of Ni2Si on itself. The slab was cut from the crystal at rev-vdW-DF2's lattice (a = 5.016, b = 3.715, c = 7.040 Å), and is 6.9 Å thick, with its lowest 44% of atoms held and Ni outermost. In rev-vdW-DF2 it had the lowest surface energy, by only 1 to 3%, of 57 endings of 9 low-index faces that aren't polar, each in its smallest cell, at chemical potentials midway between those of the film's equilibria with its two neighbouring solids. In rev-vdW-DF2's tests of this slab with Cl, CO and an adatom, a finer k-mesh than the energies' moved an energy of adsorption by up to 0.007 eV (0.5%), a wider cell (where the site was the same) by 0.009 eV (0.7%), and more held layers by 0.07 eV (5.0%), where the percentages are of those energies' mean size. The film is taken to be this form of the crystal, though it may grow in another, or be amorphous.", "method": "Plane-wave PAW DFT in our DFT code. rev-vdW-DF2 made the structures and vibrations, from starts that learned potentials proposed, and r²SCAN+rVV10, optB88-vdW and RPBE are single points on those structures. optB88-vdW is close kin to rev-vdW-DF2, so their agreement shows little, and RPBE has no dispersion, so it binds large fragments too weakly. A star marks what is adsorbed. Each fragment is alone in its cell on a clean face, where a film that grows is crowded and rough. Energies are electronic, with no zero-point energy unless they say so. The slab is Ni48Si24, with its lowest 32 atoms held, in a cell of 1.05 nm² by 22.5 Å, with a dipole correction. Its k-mesh is 2×2 shifted for structures and 3×3 for energies, which are extrapolated from a Gaussian smearing of 0.2 eV. Each energy had a search for lower electronic states. rev-vdW-DF2's also tested for a magnet, and the other methods have spin only where it found one. Wavenumbers are with the slab held still, so by the reduced mass the stretch of a bond to one of its atoms is too low, by up to about half where that atom is much the lighter. Reactants and products are each at their lowest found, and apart, from runs that aren't among those timed here. Atoms count as bonded within 1.22 times the sum of their covalent radii plus 0.1 Å, and hollows of different stacking aren't told apart.", "search": "The learned potential PET-MAD began 18 scans and 40 guesses with the bonds half made, and refined the lowest, which it also tried at 24 other places. Another learned potential climbed from 32 copies of the lowest tops. DFT tried 3 of the lowest paths, and a lower one may exist. Moves between sites and conformers are taken to be faster than the step. One calculator jumped between all these structures, which is the likely cause of any warning on its trajectory's energy.", "known_errors": ["Against 15 barriers of small molecules on Ru, Rh, Ir and NiAl, derived from measurements (three are those of functionals that match molecular beams, one of them RPBE), the mean absolute error was 0.41 eV (46% of the mean size) in rev-vdW-DF2, 0.50 (55%) in r²SCAN+rVV10, 0.35 (39%) in optB88-vdW and 0.16 (18%) in RPBE. On average rev-vdW-DF2 put the 7 from the gas 0.56 eV (77%) too low, the 5 splittings on the surface 0.29 eV (31%) too low and the 3 recombinations 0.28 eV (22%) too high. In rev-vdW-DF2, 29 differences between them of over 0.2 eV (0.87 on average) were 58% off, and 86% had the right sign. So rev-vdW-DF2 missed our pass mark (0.2 eV and 25%, with differences under 50% off and 85% right in sign). RPBE met it. Trends between faces are barely tested. No measured case had a halogen, a precursor or a large ligand, or was on Mo or a silicide.", "A random 162 steps were searched again on PET-MAD alone, about three times as hard and from another seed. In rev-vdW-DF2 its top was over 0.1 eV lower (about 14% of a typical barrier) in 24, and that much higher in 11. Only 10 of the lower ones were converged saddles that lead to the products, and those were at most 0.5 eV lower.", "As a test of the program alone, VASP made r²SCAN+rVV10 single points on the same structures for 1099 steps of smaller fragments without spin. Its barriers differed from our DFT code's by a mean 0.004 eV (0.6% of their mean size), and by at most 0.03."], "outcome": "The top is a saddle that was converged on DFT's forces, with a negative curvature along its mode. DFT relaxations from its two sides gave the structures before and after it. Those could stop at 0.05 eV/Å, so either may be a shelf and no true minimum.", "top_above_the_reactants_eV": {"rev-vdW-DF2": 1.04, "r²SCAN+rVV10": 1.18, "optB88-vdW": 1.0, "RPBE": 1.0, "range": "0.18 eV, 17% of their mean size (0.18 eV without RPBE)"}, "reaction_energy_eV": {"rev-vdW-DF2": 0.63, "r²SCAN+rVV10": 0.86, "optB88-vdW": 0.55, "RPBE": 0.34, "range": "0.52 eV, 87% of their mean size (0.31 eV without RPBE)", "signs": "agree"}, "rates": {"about": "By transition-state theory, at kT/h over the highest in free energy of the top and the two sides, with no tunnelling, diffusion or count of equivalent paths. Where two fragments meet, a constant is per site, and is to be multiplied by both coverages. The adsorbate's atoms vibrate harmonically on a rigid slab, with imaginary modes and those under 50 cm⁻¹ raised to that, which understates the entropy of what is loosely bound.", "°C": [200, 300, 400], "forward": {"rev-vdW-DF2_zero_point_change_to_the_top_eV": -0.03, "rev-vdW-DF2_prefactor_over_the_top_at_300_°C_per_s": "6.4e+12", "log10_rate_constant_per_s": {"rev-vdW-DF2": [2.0, 3.9, 5.3], "r²SCAN+rVV10": [0.6, 2.7, 4.3], "optB88-vdW": [2.5, 4.3, 5.6], "RPBE": [2.4, 4.2, 5.5], "range": [1.9, 1.6, 1.3], "range_without_RPBE": [1.9, 1.6, 1.3]}}, "backward": {"rev-vdW-DF2_zero_point_change_to_the_top_eV": -0.01, "rev-vdW-DF2_prefactor_over_the_top_at_300_°C_per_s": "1.7e+12", "log10_rate_constant_per_s": {"rev-vdW-DF2": [7.9, 8.7, 9.2], "r²SCAN+rVV10": [9.0, 9.5, 10.0], "optB88-vdW": [7.5, 8.3, 8.9], "RPBE": [5.3, 6.5, 7.3], "range": [3.7, 3.0, 2.7], "range_without_RPBE": [1.5, 1.2, 1.1]}}}, "in_rev-vdW-DF2": {"apart": {"SiClF*": "Si to 3 Ni and 1 Si; Cl to 1 Ni", "F*": "F to 1 Si", "SiCl*": "Si to 4 Ni and 1 Si"}, "along_the_path": {"before": {"eV_against_the_top_on_the_structures_mesh": -0.88, "parting_F1–Si2_Å": 1.62, "bonded": "Si to 3 Ni and 1 Si"}, "top": {"eV_against_the_top_on_the_structures_mesh": 0.0, "parting_F1–Si2_Å": 2.13, "bonded": "F to 1 Si; Si to 3 Ni and 1 Si"}, "after": {"eV_against_the_top_on_the_structures_mesh": -0.35, "parting_F1–Si2_Å": 3.25, "bonded": "F to 1 Si; Si to 3 Ni and 1 Si"}}, "at_the_top": {"bonds_to_the_slab_Å": {"F1–Si(s)": [1.81], "Si2–Ni(s)": [2.2, 2.23, 2.65], "Si2–Si(s)": [2.7]}, "own_bonds_Å": {"F1–Si2": 2.13, "Si2–Cl3": 2.07}, "bader_charge_e": -0.25, "bader_charges_e": {"F1": -0.87, "Si2": 1.31, "Cl3": -0.69}, "work_function_eV": {"clean": 4.95, "with_it": 5.26}, "d_band_centre_of_the_bonded_atoms_when_clean_eV": -1.52, "largest_move_of_a_slab_atom_Å": 0.2, "wavenumbers_cm-1": "185i 45 70 137 159 201 279 403 536", "structure_Å": "F1 0.00 0.00 1.19; Si2 2.01 0.71 1.21; Cl3 2.08 0.66 3.27; Si(s) -0.39 0.57 -0.49; Ni(s) 1.77 0.33 -1.40; Si(s) 3.37 1.99 -0.75; Ni(s) 3.65 -0.26 0.05; Ni(s) 1.19 2.31 -0.06"}}, "run_times": ["a search for a fragment's poses with the learned potential PET-MAD (75 atoms): 636 s on 16 vCPUs (Intel Xeon).", "a search for a step's saddles with the learned potential PET-MAD (75 atoms): 1,437 s on 16 vCPUs (Intel Xeon).", "rev-vdW-DF2 search for a saddle and its ends in our DFT code, with the learned potential PET-MAD choosing the steps, 2 runs (75 atoms): 311 to 920 s each on 16 vCPUs (AMD EPYC).", "rev-vdW-DF2 relaxation of a slab in our DFT code (72 atoms): 23 s on 16 vCPUs (AMD EPYC).", "rev-vdW-DF2 single point on a slab in our DFT code, with a search for lower electronic states, 3 runs (72 to 75 atoms): 21 to 256 s each on 16 vCPUs (AMD EPYC).", "r²SCAN+rVV10 single point on a slab in our DFT code, with a search for lower electronic states, 2 runs (72 to 75 atoms): 89 to 130 s each on 16 vCPUs (AMD EPYC).", "optB88-vdW single point on a slab in our DFT code, with a search for lower electronic states, 2 runs (72 to 75 atoms): 32 to 109 s each on 16 vCPUs (AMD EPYC).", "RPBE single point on a slab in our DFT code, with a search for lower electronic states, 2 runs (72 to 75 atoms): 26 to 31 s each on 16 vCPUs (AMD EPYC).", "searches for saddles and their ends with a learned potential, and not DFT (75 atoms): 17 s on one shared H100.", "rev-vdW-DF2 force constants of an adsorbate by finite differences in our DFT code (75 atoms): 306 s on 16 vCPUs (Intel Xeon)."]}